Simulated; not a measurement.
{"material": "Sn(100) on PdSi(011) (MnP structure)", "family": "metal films on silicides and a germanide", "design": {"metal": "Sn(100)", "substrate": "PdSi(011)"}, "interface": "Sn(100) on PdSi(011) (MnP structure)", "metal_structure": "β-tin", "model": "A clean film on a clean face, at 0 K. It is strained to a common cell with at least six of its atoms to a layer, and never to a smaller one or a multiple of that, even where the two lattices match, so it usually meets the face at many different sites. The work of adhesion is the work to part them, or twice the metal's surface energy if that is less. The contact angle follows from it by the Young–Dupré equation.", "method": "r²SCAN+rVV10 with PAW at 450 eV, in the DFT code. The learned potential PET-MAD searched for the face's reconstruction and the film's placing, and DFT relaxed the lowest that it found, with the ceramic's lower half held and the film's outer layers rigid. There is no dipole correction. Each material's crystal and surface energy, and an insulator's band edges, were calculated once beforehand, and aren't among this design's timed runs.", "check_against_measurements": {"summary": "No measurement of wetting was found for these crystals, so the values are unchecked. On insulating oxides and halides, the same method's changes were 0.73 J/m² off, against 0.84 for predicting none.", "properties": {}}, "known_limit": "The work to part is the strained film's, while the metal's surface energy is the unstrained one. The contact angle, the cap on the work of adhesion and any interface energy therefore mix the two, and may be biased where the strain changes the film's area by over 5%, as it does in this cell. The size of that bias wasn't calculated.", "work_of_adhesion_J_per_m2": 1.19, "work_to_part_J_per_m2": 1.52, "work_to_part_before_sides_relax_J_per_m2": 1.72, "work_to_part_by_PET_MAD_J_per_m2": 1.06, "given_back_as_sides_relax_J_per_m2": {"film": 0.15, "ceramic": 0.04}, "contact_angle_degrees": 0, "metal_surface_energy_J_per_m2": 0.59, "ceramic_surface_energy_mean_of_both_faces_J_per_m2": 1.44, "first_layer_above_highest_ceramic_atom_angstrom": 2.2, "first_layer_to_nearest_ceramic_atom": {"Sn–Si": {"least_angstrom": 2.63, "mean_angstrom": 2.88, "film_atoms": 14, "film_atoms_near_the_least": 9, "near_means_within_angstrom": 0.35}, "Sn–Pd": {"least_angstrom": 2.83, "mean_angstrom": 3.32, "film_atoms": 14, "film_atoms_near_the_least": 6, "near_means_within_angstrom": 0.35}}, "in_the_top_angstrom_of_a_cell_of_the_bare_face": "2 Si and 2 Pd", "area_angstrom2": 117.5, "film_principal_strains": [-0.046, -0.0495], "angle_as_laid_between_film_shortest_in_plane_bond_and_face_shortest_repeat_degrees": 15.1, "k_mesh": [5, 1, 1], "crystals": ["PdSi is indexed in Pnma, with a = 5.577 Å, b = 3.423 Å, c = 6.132 Å, as DFT relaxed it. It started from the Crystallography Open Database's entry 1527349, which PET-MAD relaxed first."], "structure_relaxed_by_PET_MAD": {"cell_angstrom": [[5.577, 0.0, 0.0], [0.0, 21.068, 0.0], [0.0, 0.0, 29.925]], "elements": ["Si", "Si", "Si", "Si", "Si", "Si", "Pd", "Pd", "Pd", "Pd", "Pd", "Pd", "Pd", "Pd", "Pd", "Pd", "Pd", "Pd", "Si", "Si", "Si", "Si", "Si", "Si", "Si", "Si", "Si", "Si", "Si", "Si", "Pd", "Pd", "Pd", "Pd", "Pd", "Pd", "Pd", "Pd", "Pd", "Pd", "Pd", "Pd", "Si", "Si", "Si", "Si", "Si", "Si", "Si", "Si", "Si", "Si", "Si", "Si", "Pd", "Pd", "Pd", "Pd", "Pd", "Pd", "Pd", "Pd", "Pd", "Pd", "Pd", "Pd", "Si", "Si", "Si", "Si", "Si", "Si", "Sn", "Sn", "Sn", "Sn", "Sn", "Sn", "Sn", "Sn", "Sn", "Sn", "Sn", "Sn", "Sn", "Sn", "Sn", "Sn", "Sn", "Sn", "Sn", "Sn", "Sn", "Sn", "Sn", "Sn", "Sn", "Sn", "Sn", "Sn", "Sn", "Sn", "Sn", "Sn", "Sn", "Sn", "Sn", "Sn", "Sn", "Sn", "Sn", "Sn", "Sn", "Sn", "Sn", "Sn", "Sn", "Sn", "Sn", "Sn", "Sn", "Sn", "Sn", "Sn", "Sn", "Sn", "Sn", "Sn"], "positions_angstrom": [[4.635, 6.199, 5.5], [4.635, 13.222, 5.5], [4.635, 20.245, 5.5], [3.731, 2.688, 5.5], [3.731, 9.711, 5.5], [3.731, 16.734, 5.5], [5.573, 1.294, 6.296], [5.573, 8.316, 6.296], [5.573, 15.339, 6.296], [2.793, 4.805, 6.297], [2.793, 11.828, 6.297], [2.793, 18.851, 6.297], [5.515, 4.104, 6.508], [5.515, 11.127, 6.508], [5.515, 18.15, 6.508], [2.851, 0.593, 6.507], [2.851, 7.616, 6.507], [2.851, 14.638, 6.507], [0.992, 6.2, 7.184], [0.992, 13.223, 7.184], [0.992, 20.246, 7.184], [1.798, 2.689, 7.184], [1.798, 9.712, 7.184], [1.798, 16.735, 7.184], [4.572, 0.63, 8.362], [4.572, 7.652, 8.362], [4.572, 14.675, 8.362], [3.793, 4.141, 8.362], [3.793, 11.164, 8.362], [3.793, 18.186, 8.362], [0.02, 2.733, 9.105], [0.02, 9.756, 9.105], [0.02, 16.779, 9.105], [2.768, 6.244, 9.105], [2.768, 13.267, 9.105], [2.768, 20.29, 9.105], [5.561, 5.63, 9.443], [5.567, 12.641, 9.411], [5.562, 19.658, 9.473], [2.799, 2.104, 9.408], [2.803, 9.121, 9.465], [2.805, 16.163, 9.438], [0.987, 0.692, 10.223], [0.994, 7.717, 10.24], [0.993, 14.739, 10.183], [1.794, 4.202, 10.183], [1.802, 11.224, 10.217], [1.793, 18.25, 10.24], [4.621, 2.211, 11.332], [4.576, 9.238, 11.367], [4.585, 16.295, 11.356], [3.784, 5.763, 11.356], [3.75, 12.745, 11.331], [3.793, 19.775, 11.37], [0.071, 4.304, 12.044], [0.045, 11.349, 11.984], [0.052, 18.401, 12.205], [2.745, 0.817, 11.988], [2.735, 7.866, 12.192], [2.718, 14.837, 12.036], [-0.003, 0.176, 12.401], [-0.006, 7.121, 12.373], [-0.034, 14.148, 12.25], [2.827, 3.618, 12.245], [2.793, 10.707, 12.39], [2.794, 17.652, 12.368], [0.99, 2.282, 13.152], [0.892, 9.319, 13.073], [0.926, 16.255, 13.065], [1.862, 5.725, 13.067], [1.807, 12.813, 13.15], [1.899, 19.851, 13.073], [5.678, 9.611, 15.579], [5.615, 12.627, 15.343], [5.616, 15.637, 15.522], [5.457, 18.642, 15.127], [5.404, 21.623, 15.255], [5.461, 24.678, 15.364], [5.536, 27.663, 15.258], [2.954, 11.053, 15.256], [2.9, 14.106, 15.388], [2.845, 17.083, 15.235], [2.689, 20.091, 15.582], [2.745, 23.116, 15.354], [2.751, 26.124, 15.511], [2.904, 29.139, 15.121], [2.833, 8.228, 18.421], [2.851, 11.227, 18.445], [2.831, 14.227, 18.457], [2.786, 17.239, 18.426], [2.734, 20.268, 18.539], [2.736, 23.28, 18.452], [2.762, 26.306, 18.52], [5.634, 9.429, 18.534], [5.638, 12.462, 18.444], [5.615, 15.474, 18.535], [5.558, 18.488, 18.415], [5.521, 21.49, 18.442], [5.531, 24.485, 18.442], [5.565, 27.498, 18.427], [5.576, 9.959, 21.491], [5.576, 12.969, 21.491], [5.576, 15.978, 21.491], [5.576, 18.988, 21.491], [5.576, 21.998, 21.491], [5.576, 25.008, 21.491], [5.576, 28.017, 21.491], [2.787, 10.711, 21.491], [2.787, 13.721, 21.491], [2.787, 16.731, 21.491], [2.787, 19.741, 21.491], [2.787, 22.75, 21.491], [2.787, 25.76, 21.491], [2.787, 28.77, 21.491], [2.787, 8.454, 24.425], [2.787, 11.464, 24.425], [2.787, 14.474, 24.425], [2.787, 17.483, 24.425], [2.787, 20.493, 24.425], [2.787, 23.503, 24.425], [2.787, 26.512, 24.425], [5.576, 9.206, 24.425], [5.576, 12.216, 24.425], [5.576, 15.226, 24.425], [5.576, 18.236, 24.425], [5.576, 21.246, 24.425], [5.576, 24.255, 24.425], [5.576, 27.265, 24.425]]}, "structure_relaxed_by_DFT": {"cell_angstrom": [[5.577, 0.0, 0.0], [0.0, 21.068, 0.0], [0.0, 0.0, 29.925]], "elements": ["Si", "Si", "Si", "Si", "Si", "Si", "Pd", "Pd", "Pd", "Pd", "Pd", "Pd", "Pd", "Pd", "Pd", "Pd", "Pd", "Pd", "Si", "Si", "Si", "Si", "Si", "Si", "Si", "Si", "Si", "Si", "Si", "Si", "Pd", "Pd", "Pd", "Pd", "Pd", "Pd", "Pd", "Pd", "Pd", "Pd", "Pd", "Pd", "Si", "Si", "Si", "Si", "Si", "Si", "Si", "Si", "Si", "Si", "Si", "Si", "Pd", "Pd", "Pd", "Pd", "Pd", "Pd", "Pd", "Pd", "Pd", "Pd", "Pd", "Pd", "Si", "Si", "Si", "Si", "Si", "Si", "Sn", "Sn", "Sn", "Sn", "Sn", "Sn", "Sn", "Sn", "Sn", "Sn", "Sn", "Sn", "Sn", "Sn", "Sn", "Sn", "Sn", "Sn", "Sn", "Sn", "Sn", "Sn", "Sn", "Sn", "Sn", "Sn", "Sn", "Sn", "Sn", "Sn", "Sn", "Sn", "Sn", "Sn", "Sn", "Sn", "Sn", "Sn", "Sn", "Sn", "Sn", "Sn", "Sn", "Sn", "Sn", "Sn", "Sn", "Sn", "Sn", "Sn", "Sn", "Sn", "Sn", "Sn", "Sn", "Sn"], "positions_angstrom": [[4.635, 6.199, 5.5], [4.635, 13.222, 5.5], [4.635, 20.245, 5.5], [3.731, 2.688, 5.5], [3.731, 9.711, 5.5], [3.731, 16.734, 5.5], [5.573, 1.294, 6.296], [5.573, 8.316, 6.296], [5.573, 15.339, 6.296], [2.793, 4.805, 6.297], [2.793, 11.828, 6.297], [2.793, 18.851, 6.297], [5.515, 4.104, 6.508], [5.515, 11.127, 6.508], [5.515, 18.15, 6.508], [2.851, 0.593, 6.507], [2.851, 7.616, 6.507], [2.851, 14.638, 6.507], [0.992, 6.2, 7.184], [0.992, 13.223, 7.184], [0.992, 20.246, 7.184], [1.798, 2.689, 7.184], [1.798, 9.712, 7.184], [1.798, 16.735, 7.184], [4.572, 0.63, 8.362], [4.572, 7.652, 8.362], [4.572, 14.675, 8.362], [3.793, 4.141, 8.362], [3.793, 11.164, 8.362], [3.793, 18.186, 8.362], [0.02, 2.733, 9.105], [0.02, 9.756, 9.105], [0.02, 16.779, 9.105], [2.768, 6.244, 9.105], [2.768, 13.267, 9.105], [2.768, 20.29, 9.105], [5.555, 5.626, 9.424], [5.562, 12.644, 9.381], [5.558, 19.65, 9.433], [2.803, 2.109, 9.382], [2.808, 9.116, 9.433], [2.81, 16.16, 9.424], [0.993, 0.688, 10.206], [1.004, 7.711, 10.229], [1.006, 14.735, 10.169], [1.783, 4.201, 10.167], [1.793, 11.221, 10.199], [1.783, 18.246, 10.232], [4.629, 2.201, 11.328], [4.556, 9.234, 11.384], [4.563, 16.294, 11.371], [3.8, 5.756, 11.374], [3.738, 12.738, 11.327], [3.811, 19.767, 11.383], [0.083, 4.288, 12.072], [0.031, 11.344, 11.971], [0.052, 18.396, 12.211], [2.755, 0.808, 11.972], [2.737, 7.859, 12.203], [2.708, 14.822, 12.074], [0.0, 0.181, 12.377], [-0.004, 7.12, 12.361], [-0.056, 14.143, 12.21], [2.846, 3.608, 12.206], [2.785, 10.715, 12.365], [2.792, 17.653, 12.365], [1.035, 2.267, 13.149], [0.906, 9.312, 13.048], [0.923, 16.245, 13.032], [1.865, 5.715, 13.045], [1.756, 12.793, 13.145], [1.88, 19.848, 13.049], [5.698, 9.74, 15.534], [5.631, 12.722, 15.389], [5.652, 15.722, 15.5], [5.475, 18.734, 15.28], [5.372, 21.726, 15.18], [5.449, 24.807, 15.338], [5.538, 27.799, 15.25], [2.975, 10.962, 15.182], [2.929, 14.058, 15.357], [2.906, 17.035, 15.19], [2.707, 20.024, 15.544], [2.697, 23.045, 15.414], [2.715, 26.028, 15.462], [2.854, 29.048, 15.315], [2.837, 8.31, 18.362], [2.847, 11.318, 18.288], [2.84, 14.302, 18.362], [2.787, 17.305, 18.329], [2.742, 20.358, 18.439], [2.739, 23.356, 18.398], [2.756, 26.386, 18.402], [5.629, 9.385, 18.427], [5.634, 12.431, 18.388], [5.623, 15.434, 18.441], [5.559, 18.446, 18.322], [5.527, 21.463, 18.311], [5.525, 24.447, 18.329], [5.555, 27.454, 18.336], [5.579, 9.977, 21.365], [5.579, 12.987, 21.365], [5.579, 15.997, 21.365], [5.579, 19.007, 21.365], [5.579, 22.016, 21.365], [5.579, 25.026, 21.365], [5.579, 28.036, 21.365], [2.791, 10.73, 21.365], [2.791, 13.74, 21.365], [2.791, 16.749, 21.365], [2.791, 19.759, 21.365], [2.791, 22.769, 21.365], [2.791, 25.779, 21.365], [2.791, 28.788, 21.365], [2.791, 8.472, 24.299], [2.791, 11.482, 24.299], [2.791, 14.492, 24.299], [2.791, 17.502, 24.299], [2.791, 20.512, 24.299], [2.791, 23.521, 24.299], [2.791, 26.531, 24.299], [5.579, 9.225, 24.299], [5.579, 12.235, 24.299], [5.579, 15.244, 24.299], [5.579, 18.254, 24.299], [5.579, 21.264, 24.299], [5.579, 24.274, 24.299], [5.579, 27.283, 24.299]]}, "work_of_adhesion_is_capped": "The calculated work to part is larger than the metal's own work of cohesion, so the work of adhesion is the latter. The work to part is the interface's, and a margin of under about 0.1 J/m² doesn't settle which would break first.", "run_times": ["search of a film's placings with PET-MAD (128 atoms): 110 s on 16 vCPUs (AMD EPYC).", "r²SCAN+rVV10 relaxation of a slab, 5 runs (56 to 128 atoms): 59 to 373 s each on 16 vCPUs (AMD EPYC, Intel Xeon)."]}